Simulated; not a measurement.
{"formula": "La2Sb2TeS", "space_group": "P4mm", "property": "band gap", "method": {"name": "HSE06, without phonons or spin–orbit coupling, but for the values that name the coupling", "program": "dft", "known_error": "In our tests HSE06 closed several narrow gaps, of up to 0.3 eV, and an optical one of 0.75 eV. A zero can also be false where the real crystal has a lower symmetry."}, "notes": ["The calculation keeps the crystal's symmetry, so it could miss a gap that needs orbitals or charges to order, or atoms to pair."], "values": {"band_gap_eV": 0.0, "band_gap_with_spin_orbit_eV": 0.0}, "structure": {"cell": {"a": 4.283, "c": 9.443}, "sites": [["La", "1a", 0, 0, 0], ["La", "1b", 0.5, 0.5, 0.4205], ["Sb", "2c", 0.5, 0, 0.7092], ["Te", "1a", 0, 0, 0.3344], ["S", "1b", 0.5, 0.5, 0.0747]], "relaxed_in": "r²SCAN+rVV10", "starting_structure": "a calculated one from the Open Quantum Materials Database"}, "ground_state": {"method": "r²SCAN+rVV10", "program": "dft", "energy_above_hull_meV_per_atom": 57, "band_gap_eV": 0.0, "band_gap_with_spin_orbit_eV": 0.0, "magnetic_order": "none"}, "notes_on_the_results": {"notes": ["The valence and conduction bands overlap, by at least 0.28 eV.", "When HSE06 is made self-consistent with spin–orbit coupling, any gap is still under 0.05 eV."]}, "run_times": {"this_property": ["HSE06 single point with band energies (6 atoms, 147 k-points, bands at 11 k-points): 25 s on 16 vCPUs (AMD EPYC).", "HSE06+SOC single point with band energies (6 atoms, 147 k-points, bands at 3 k-points): 3.7 min on 16 vCPUs (AMD EPYC).", "Together these used 66 vCPU-minutes."]}}